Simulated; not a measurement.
{"formula": "La3Ga2Ge2", "space_group": "C2/m", "property": "optical response and colour of a metal", "method": {"name": "r²SCAN", "program": "dft", "known_error": "In our tests on 21 metals, its reflectance near 633 nm missed the measured one by 4 percentage points in the median, but by 19 to 28 in copper, TiN and AuAl₂, and in an earlier test by 38 in VN."}, "notes": ["The spectrum is that of independent particles, without local fields or spin–orbit coupling. The free electrons' damping isn't calculated, but taken as 0.1 eV. The transitions between bands are smeared by 0.1 eV, and their lifetimes, which would smooth peaks and dips, are left out.", "A reflectance is a flat surface's at normal incidence, and the colour is that of its mirror reflection in daylight. They and ε are means over polarisations. The film is free-standing and has that mean ε, and the sunlight is AM1.5G. The sphere is far smaller than the wavelength, and a value for a range is a mean over photon energy.", "r²SCAN misplaces the f levels of La, so the transitions from or to them are unreliable.", "The lowest plasmon is taken as the first energy at which ε₁ rises through zero with an ε₂ under 2, or under 5 if that zero is sharp. The strongest peak of energy loss can lie far higher. Over 8 eV ε₁ often grazes zero, so the plasmon can be many eV wide, and another zero could have counted. Its energy hasn't been tested against measurement."], "values": {"unscreened_plasma_energy_of_free_electrons_eV": 2.71, "least_unscreened_plasma_energy_over_polarisations_eV": 2.44, "polarisation_of_plasmon_and_onset": "in the direction in which the crystal conducts best", "lowest_plasmon_eV": 13.58, "interband_onset_eV": null, "reflectance_percent": {"450 nm": 45, "550 nm": 47, "633 nm": 48, "650 nm": 48}, "permittivity_at_633_nm": {"ε1": 6.0, "ε2": 18}, "interband_ε2": {"0.5 eV": 33, "0.75 eV": 30, "1 eV": 23, "1.25 eV": 17, "1.5 eV": 17, "2 eV": 18, "3 eV": 14, "5 eV": 8.9}, "colour_CIELAB": {"L*": 75, "a*": -1, "b*": 3, "C*": 3}, "sunlight_absorbed_by_an_opaque_piece_percent": 51, "daylight_through_a_10_nm_film_percent": 25, "width_of_hyperbolic_range_eV": 0.0, "absorption_of_a_small_sphere_in_water_um2_per_um3": {"400 to 700 nm": 15, "700 to 1350 nm": 5.7}, "mean_interband_ε2_from_800_to_2500_nm": 23}, "structure": {"cell": {"a": 11.313, "b": 4.322, "c": 8.443, "beta": 118.34}, "sites": [["La", "2a", 0, 0, 0], ["La", "4i", 0.1598, 0, 0.6217], ["Ga", "4i", 0.305, 0, 0.0723], ["Ge", "4i", 0.4566, 0, 0.6938]], "relaxed_in": "r²SCAN", "starting_structure": "a calculated one from the Alexandria database"}, "ground_state": {"method": "r²SCAN", "program": "dft", "energy_above_hull_meV_per_atom": 29, "magnetic_order": "none"}, "notes_on_the_results": {"notes": ["The free electrons' plasma energy is 2.71 eV (2.9 along b, 2.8 nearly perpendicular to the ab plane and 2.4 at 3° from a). The plasmon is given for light polarised in the direction in which the crystal conducts best. That polarisation's ε₁ first rises through zero at 0.61 eV, but with an ε₂ of 30 that is too damped to count as a plasmon. The lowest zero that is sharp, or has little loss, is the plasmon at 13.58 eV.", "For light polarised in the direction in which the crystal conducts best, the ε₂ of the transitions between bands is already over 1 at 0.3 eV, the lowest energy that is looked at, so no onset is given. A clear window, in which it stays under 1 just above the plasmon, is looked for only where the plasmon lies under 5 eV.", "At 633 nm, depending on the polarisation, the reflectance runs from 46 to 51%, a contrast of 6 points by the unrounded values.", "The absorption of a small sphere of it in water has no strong, clear peak between 0.5 and 5 eV, but rises to 56 μm² per μm³ by 5 eV. The sphere's plasmon needs ε₁ near −3.5 and a small ε₂.", "From 3.05 eV to 4.40 eV, ε₁ is negative for one polarisation and positive for another, and that is the widest of several such stretches. But to count as hyperbolic it has to be larger in size than ε₂ in both, and no such range is 0.05 eV wide. Within that stretch it comes nearest at 4.00 eV, where ε is −3.3 + 10i nearly perpendicular to the bc plane and 2.5 + 9.7i at 7° from c."]}, "run_times": {"this_property": ["r²SCAN single point with independent-particle optics (7 atoms, 375 k-points, 131 bands, k·p interpolation between the k-points): 2.7 min on 4 vCPUs (Intel Xeon)."]}}